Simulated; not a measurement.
{"formula": "MgAl2Te2Se2", "space_group": "C2", "property": "relaxed structure and formation energy", "method": {"name": "r²SCAN+rVV10", "program": "dft", "known_error": "On compounds with a large volume per atom in our tests, it missed measured formation enthalpies by 0.06 eV per atom and volumes by 1.7% on average. Its competing phases and elements may have used any of our builds. Put on one zero, their energies agreed within 0.13 meV per atom in nine of ten, but about one magnetic run in fifty ended in another state."}, "notes": ["A learned potential took the relaxation's first steps, and DFT finished it. No distortion of lower symmetry was looked for, except any that an order of spins or orbitals brings, so the crystal may be unstable against one.", "The values with spin–orbit coupling rest on a further run, with no atom moved. All the others leave it out.", "The hull is built from a list of measured and predicted phases of these elements, in the same method. Most of those were relaxed by a learned potential and then loosely by DFT, which in a few left the potential's cell as it was.", "A label such as Al1 counts that element's sites, in the structure's order.", "The formation energy is relative to hcp Mg, fcc Al, trigonal Te and trigonal Se.", "Our list of phases has no other structure of this formula, so none was compared.", "The gap in r²SCAN+rVV10 is typically 20 to 30% too narrow, by our tests.", "With spin–orbit coupling a gap in r²SCAN+rVV10 is usually too narrow, so it needn't be nearer the real one than the gap without."], "values": {"formation_energy_eV_per_atom": -0.906, "energy_above_hull_meV_per_atom": 14, "cohesive_energy_eV_per_atom": 3.72, "band_gap_eV": 2.41, "gap_is_direct": false, "least_direct_gap_eV": 2.43, "density_g_per_cm3": 4.07, "volume_Å3_per_atom": 28.67, "magnetic_order": "none", "formation_energy_with_spin_orbit_eV_per_atom": -0.899, "band_gap_with_spin_orbit_eV": 2.29, "least_direct_gap_with_spin_orbit_eV": 2.29, "dimensions_of_bonding": 3, "is_polar": true, "nearest_neighbours_Å": {"Al–Se": 2.41, "Mg–Se": 2.6, "Al–Te": 2.61}, "neighbours": {"Mg": "2 Se at 2.60 Å and 2 Te at 2.79 Å [MgSe₂Te₂ tetrahedron, angles 103 to 118°]", "Al1": "2 Se at 2.41 Å and 2 Te at 2.61 Å [AlSe₂Te₂ tetrahedron, angles 106 to 114°]", "Al2": "2 Se at 2.41 Å and 2 Te at 2.61 Å [AlSe₂Te₂ tetrahedron, angles 105 to 121°]", "Te": "2 Al at 2.61 Å and 1 Mg at 2.79 Å", "Se": "2 Al at 2.41 Å and 1 Mg at 2.60 Å"}, "shortest_distances_of_other_pairs_Å": {"Al–Al": 3.95, "Mg–Al": 3.97}, "lowest_mixture_of_other_formulas": [{"formula": "MgAl2Se4", "space_group": "I-4", "share_of_atoms": 0.5, "formation_energy_eV_per_atom": -1.151, "structure_is_by_analogy": true}, {"formula": "MgAl2Te4", "space_group": "I-4", "share_of_atoms": 0.5, "formation_energy_eV_per_atom": -0.688, "structure_is_by_analogy": true}], "energy_above_that_mixture_meV_per_atom": 14}, "structure": {"cell": {"a": 8.35, "b": 11.125, "c": 5.927, "beta": 133.2}, "sites": [["Mg", "2a", 0, 0, 0], ["Al", "2a", 0, 0.4936, 0], ["Al", "2b", 0, 0.7287, 0.5], ["Te", "4c", 0.2256, 0.3515, 0.4817], ["Se", "4c", 0.2258, 0.6212, 0.984]], "relaxed_in": "r²SCAN+rVV10", "before_relaxation": {"source": "a calculated one from the Open Quantum Materials Database", "space_group": "C2", "cell": {"a": 8.399, "b": 11.296, "c": 6.004, "beta": 133.17}, "sites": [["Mg", "2a", 0, 0, 0], ["Al", "2a", 0, 0.4969, 0], ["Al", "2b", 0, 0.7313, 0.5], ["Te", "4c", 0.2238, 0.3547, 0.4794], ["Se", "4c", 0.2266, 0.6243, 0.9834]]}}, "notes_on_the_results": {"notes": ["Through its 2 Te and 2 Se, Mg shares corners with 8 Al. Through its 2 Te and 2 Se, each Al shares corners with 4 Mg and 4 Al (Al–Se/Te–Al 109 to 110°).", "No moments survive from a start with parallel spins.", "The band gap is indirect, from the zone-boundary point k = (0, 0, 0.5) to Γ. The least direct gap lies at Γ. Here k is in the reciprocal axes of the conventional cell."]}, "run_times": {"relaxation_and_ground_state": ["The learned potential PET-MAD, first guess at the structure, which DFT may not use (7 atoms): 12 s on 4 vCPUs (AMD EPYC).", "r²SCAN+rVV10 single point, 3 runs (7 atoms): from 7 s (36 k-points) to 23 s (200 k-points) on 4 vCPUs (AMD EPYC), summing to 46 s.", "r²SCAN+rVV10 relaxation (7 atoms, 48 k-points, 6 steps): 22 s on 4 vCPUs (AMD EPYC).", "r²SCAN+rVV10 single point with band energies (7 atoms, 48 k-points, bands at 110 k-points): 9 s on 16 vCPUs (AMD EPYC).", "r²SCAN+rVV10 single point with band energies (7 atoms, 48 k-points, bands at 25 k-points): 13 s on 4 vCPUs (AMD EPYC).", "r²SCAN+rVV10+SOC single point with band energies, 2 runs (7 atoms, 36 k-points): 7 s (with a search for the band edges over many further k-points) and 9 s (bands at 8 k-points) on 16 vCPUs (AMD EPYC).", "Together these used 13 vCPU-minutes."]}}